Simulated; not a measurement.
{"formula": "AgCuCdSiTe4", "space_group": "I-4", "property": "quasiparticle band gap", "method": {"name": "G₀W₀ from r²SCAN with the DFT code's correction for the incomplete basis, without phonons or spin–orbit coupling, but for the values that name the coupling", "program": "The DFT code, with the basis correction from", "known_error": "In our tests on 40 compounds of Cu, G₀W₀ from r²SCAN with the basis correction and the self-energy's diagonal alone missed 26 measured band gaps by 0.3 eV on average (by 14% in the median) and by 0.8 at worst, and was too wide in 6 and too narrow in 20. It lay from 0.19 eV below to 0.78 eV above the 14 measured optical gaps, which excitons can lower, and differed from them by 7% in the median. Spin–orbit coupling was included in those tests."}, "notes": ["For the gap with spin–orbit coupling, each band edge is moved as the coupling moves it in r²SCAN."], "values": {"band_gap_eV": 1.23, "gap_type": "direct", "valence_top_at": "Γ", "conduction_bottom_at": "Γ", "least_direct_gap_eV": 1.23, "numerical_error_eV": 0.25, "quasiparticle_weight_at_valence_top": 0.73, "quasiparticle_weight_at_conduction_bottom": 0.77, "gap_between_the_same_states_in_r²SCAN_eV": 0.67, "gap_between_the_same_states_with_bare_exchange_eV": 6.9, "band_gap_with_spin_orbit_eV": 1.05, "least_direct_gap_with_spin_orbit_eV": 1.05}, "structure": {"cell": {"a": 6.231, "c": 12.021}, "sites": [["Ag", "2a", 0, 0, 0], ["Cu", "2b", 0, 0, 0.5], ["Cd", "2c", 0, 0.5, 0.25], ["Si", "2d", 0, 0.5, 0.75], ["Te", "8g", 0.2151, 0.2581, 0.6214]], "relaxed_in": "r²SCAN+rVV10", "starting_structure": "a calculated one from the Open Quantum Materials Database"}, "ground_state": {"method": "r²SCAN+rVV10", "program": "dft", "energy_above_hull_meV_per_atom": 12, "band_gap_eV": 0.65, "band_gap_with_spin_orbit_eV": 0.47, "magnetic_order": "none"}, "notes_on_the_results": {"notes": ["G₀W₀ starts from r²SCAN without rVV10, whose gap on this structure is 0.67 eV.", "On 64 k-points, with the screening and the empty bands cut off at 100 eV, G₀W₀'s gap is an unconverged 0.98 eV between the final edge states. Extrapolating the mesh, from 32 and 64 points, changes that by +0.04 eV. The DFT code's own correction for the incomplete basis, taken from two further runs on that finer mesh, one without it and one with it and with the program's own choice of bands and screening cutoff, changes it by +0.21 eV. The numerical error is about ±0.25 eV, mostly from the basis. The basis's share of that error isn't measured for this crystal, but is taken as 40% of the correction, and at least 0.25 eV.", "The compact d levels of Ag and Cu converge very slowly with the basis in GW, so where they form a band edge, the gap rests on the DFT code's correction for that basis, and may be off by a few tenths of an eV.", "As is usual, this G₀W₀ takes only the self-energy's diagonal, and linearises the quasiparticle equation. The weights Z are from the runs without the basis correction.", "The DFT code gives the quasiparticle levels and their correction for the basis, and our own scripts extrapolate them in k-points and interpolate them onto a denser mesh of k-points."]}, "run_times": {"this_property": ["G₀W₀@r²SCAN quasiparticle energies with their ground state, 2 runs (8 atoms, 593 bands, 100 eV screening cutoff): 25 s (32 k-points) and 41 s (4×4×4 k-mesh) on 16 vCPUs (AMD EPYC).", "r²SCAN+rVV10 single point with band energies (8 atoms, 5×5×5 k-mesh, bands at 7 k-points): 23 s on 4 vCPUs (AMD EPYC).", "G₀W₀@r²SCAN quasiparticle energies without the basis correction, with their ground state (8 atoms, 4×4×4 k-mesh, 593 bands, 100 eV screening cutoff): 2.2 min on 4 vCPUs (Intel Xeon).", "G₀W₀@r²SCAN quasiparticle energies with the basis correction, with their ground state (8 atoms, 4×4×4 k-mesh, 367 bands, 100 eV screening cutoff): 2.1 min on 4 vCPUs (Intel Xeon).", "r²SCAN single point, 2 runs (8 atoms): 13 s (36 k-points) and 16 s (200 k-points) on 4 vCPUs.", "r²SCAN single point with band energies, 2 runs (8 atoms, 5×5×5 k-mesh): 21 s (bands at 3 k-points) and 62 s (bands at 87 k-points) on 4 vCPUs (Intel Xeon).", "r²SCAN+SOC single point with band energies (8 atoms, 75 k-points, with a search for the band edges over many further k-points): 27 s on 16 vCPUs (AMD EPYC).", "Together these used 51 vCPU-minutes."]}}